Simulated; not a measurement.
{"series": "Permittivity and gap: perovskite ASnO₃, as a (111) film at +2% biaxial strain", "what_changes": "A", "about": "These values are gathered from the members' own records, and the series may have further members that aren't given here. A pair of members is compared in the methods that have both. The methods disagree on it if two put it in opposite orders, each by more than any stated margin, and it's otherwise too close to tell if one is within that margin. Signs are counted likewise. A percentage is null where the mean size is within the margin. Agreement between methods doesn't show that they're right.", "quantities": [{"quantity": "1000 over the static permittivity normal to the film", "methods_and_checks": ["DFT in VASP at 0 K, in small ordered cells, from structures that the learned potential PET-MAD proposed. Each functional has its own relaxations. A ferroelectric cell's permittivity is that of one frozen domain. So a dopant or strain that makes it more polar can lower it here, and yet raise it at room temperature, by bringing the Curie point nearer. No such permittivity has a check against measurements. Of the checks against measurements that bear on such cells, r²SCAN+rVV10 passed 2 and missed 1, as the members' records say."], "members": [{"member": "Ba", "note": "Its own record lists a doubt.", "r²SCAN+rVV10": 53.4, "PBEsol": 45.2, "LDA": 48.7}, {"member": "Sr", "r²SCAN+rVV10": 64.9, "PBEsol": 60.1, "LDA": 64.4}], "agreement": {"margin": 0.6, "all methods": {"on_each_member's_sign": {"agree": 2, "disagree": 0}, "on_each_pair's_order": {"agree": 1, "disagree": 0}}, "PBEsol against r²SCAN+rVV10": {"on_each_member's_sign": {"agree": 2, "disagree": 0}, "on_each_pair's_order": {"agree": 1, "disagree": 0}, "mean_difference": -6.5, "mean_absolute_difference_as_percent_of_the_mean_size": 11.0, "mean_absolute_difference_in_changes_between_members_as_percent_of_their_mean_size": 29.6}, "LDA against r²SCAN+rVV10": {"on_each_member's_sign": {"agree": 2, "disagree": 0}, "on_each_pair's_order": {"agree": 1, "disagree": 0}, "mean_difference": -2.6, "mean_absolute_difference_as_percent_of_the_mean_size": 4.4, "mean_absolute_difference_in_changes_between_members_as_percent_of_their_mean_size": 36.5}}}, {"quantity": "1000 over the mean static permittivity", "methods_and_checks": ["DFT in VASP at 0 K, in small ordered cells, from structures that the learned potential PET-MAD proposed. Each functional has its own relaxations. A ferroelectric cell's permittivity is that of one frozen domain. So a dopant or strain that makes it more polar can lower it here, and yet raise it at room temperature, by bringing the Curie point nearer. No such permittivity has a check against measurements. Of the checks against measurements that bear on such cells, r²SCAN+rVV10 passed 2 and missed 1, as the members' records say."], "members": [{"member": "Ba", "note": "Its own record lists a doubt.", "r²SCAN+rVV10": 48.6, "PBEsol": 44.1, "LDA": 47.0}, {"member": "Sr", "r²SCAN+rVV10": 58.5, "PBEsol": 55.0, "LDA": 59.1}], "agreement": {"margin": 0.6, "all methods": {"on_each_member's_sign": {"agree": 2, "disagree": 0}, "on_each_pair's_order": {"agree": 1, "disagree": 0}}, "PBEsol against r²SCAN+rVV10": {"on_each_member's_sign": {"agree": 2, "disagree": 0}, "on_each_pair's_order": {"agree": 1, "disagree": 0}, "mean_difference": -4.0, "mean_absolute_difference_as_percent_of_the_mean_size": 7.5, "mean_absolute_difference_in_changes_between_members_as_percent_of_their_mean_size": 10.1}, "LDA against r²SCAN+rVV10": {"on_each_member's_sign": {"agree": 2, "disagree": 0}, "on_each_pair's_order": {"agree": 1, "disagree": 0}, "mean_difference": -0.5, "mean_absolute_difference_as_percent_of_the_mean_size": 2.1, "mean_absolute_difference_in_changes_between_members_as_percent_of_their_mean_size": 22.2}}}, {"quantity": "the permittivity between fields of ±1 MV/cm normal to the film", "methods_and_checks": ["DFT in VASP at 0 K, in small ordered cells, from structures that the learned potential PET-MAD proposed. Each functional has its own relaxations. For such cells it has no check against measurements."], "members": [{"member": "Ba", "note": "Its own record lists a doubt.", "r²SCAN+rVV10": 18.8, "PBEsol": 22.0, "LDA": 20.5}, {"member": "Sr", "r²SCAN+rVV10": 15.5, "PBEsol": 16.6, "LDA": 15.5}], "agreement": {"margin": 0.6, "all methods": {"on_each_member's_sign": {"agree": 2, "disagree": 0}, "on_each_pair's_order": {"agree": 1, "disagree": 0}}, "PBEsol against r²SCAN+rVV10": {"on_each_member's_sign": {"agree": 2, "disagree": 0}, "on_each_pair's_order": {"agree": 1, "disagree": 0}, "mean_difference": 2.15, "mean_absolute_difference_as_percent_of_the_mean_size": 12.5, "mean_absolute_difference_in_changes_between_members_as_percent_of_their_mean_size": 63.6}, "LDA against r²SCAN+rVV10": {"on_each_member's_sign": {"agree": 2, "disagree": 0}, "on_each_pair's_order": {"agree": 1, "disagree": 0}, "mean_difference": 0.85, "mean_absolute_difference_as_percent_of_the_mean_size": 5.0, "mean_absolute_difference_in_changes_between_members_as_percent_of_their_mean_size": 51.5}}}, {"quantity": "the gap, in eV", "methods_and_checks": ["DFT in VASP at 0 K, in small ordered cells, from structures that the learned potential PET-MAD proposed. Each functional has its own relaxations, but for the hybrids and any G₀W₀, which are on the r²SCAN+rVV10 structures. Of the checks against measurements that bear on such cells, HSE06 passed 1 and missed none, as the members' records say."], "members": [{"member": "Ba", "note": "Its own record lists a doubt.", "r²SCAN+rVV10": 1.2, "PBEsol": 0.85, "LDA": 1.06, "HSE06": 2.19, "dielectric-dependent hybrid": 2.36}, {"member": "Sr", "r²SCAN+rVV10": 2.38, "PBEsol": 1.78, "LDA": 2.02, "HSE06": 3.31, "dielectric-dependent hybrid": 3.76}], "agreement": {"margin": 0.02, "all methods": {"on_each_member's_sign": {"agree": 2, "disagree": 0}, "on_each_pair's_order": {"agree": 1, "disagree": 0}}, "PBEsol against r²SCAN+rVV10": {"on_each_member's_sign": {"agree": 2, "disagree": 0}, "on_each_pair's_order": {"agree": 1, "disagree": 0}, "mean_difference": -0.475, "mean_absolute_difference_as_percent_of_the_mean_size": 26.5, "mean_absolute_difference_in_changes_between_members_as_percent_of_their_mean_size": 21.2}, "LDA against r²SCAN+rVV10": {"on_each_member's_sign": {"agree": 2, "disagree": 0}, "on_each_pair's_order": {"agree": 1, "disagree": 0}, "mean_difference": -0.25, "mean_absolute_difference_as_percent_of_the_mean_size": 14.0, "mean_absolute_difference_in_changes_between_members_as_percent_of_their_mean_size": 18.6}, "HSE06 against r²SCAN+rVV10": {"on_each_member's_sign": {"agree": 2, "disagree": 0}, "on_each_pair's_order": {"agree": 1, "disagree": 0}, "mean_difference": 0.96, "mean_absolute_difference_as_percent_of_the_mean_size": 53.6, "mean_absolute_difference_in_changes_between_members_as_percent_of_their_mean_size": 5.1}, "dielectric-dependent hybrid against r²SCAN+rVV10": {"on_each_member's_sign": {"agree": 2, "disagree": 0}, "on_each_pair's_order": {"agree": 1, "disagree": 0}, "mean_difference": 1.27, "mean_absolute_difference_as_percent_of_the_mean_size": 70.9, "mean_absolute_difference_in_changes_between_members_as_percent_of_their_mean_size": 18.6}}}]}